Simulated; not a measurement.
{"formula": "C12H8Ag2N8O6", "space_group": "C2/c", "property": "band gap", "method": {"name": "HSE06, without phonons or spin–orbit coupling, but for the values that name the coupling", "program": "dft", "known_error": "In our tests on 80 compounds of Cu or Ag, HSE06 missed the measured gap by 0.35 eV on average, and was usually too narrow."}, "notes": ["Coordinates of k are in the reciprocal axes of the conventional cell."], "structure": {"cell": {"a": 10.65, "b": 9.793, "c": 14.154, "beta": 92.88}, "sites": [["Ag", "8f", 0.0988, 0.0597, 0.3874], ["C", "8f", 0.0549, 0.3033, 0.0412], ["C", "8f", 0.0575, 0.3621, 0.7744], ["C", "8f", 0.1106, 0.2357, 0.7985], ["C", "8f", 0.1514, 0.3975, 0.0353], ["C", "8f", 0.1722, 0.1836, 0.1529], ["C", "8f", 0.2302, 0.2222, 0.8538], ["O", "8f", 0.1427, 0.1009, 0.5715], ["O", "8f", 0.1793, 0.3579, 0.3515], ["O", "8f", 0.2051, 0.3101, 0.5941], ["N", "8f", 0.0546, 0.1171, 0.7742], ["N", "8f", 0.0657, 0.1966, 0.1003], ["N", "8f", 0.223, 0.1831, 0.6046], ["N", "8f", 0.2411, 0.1153, 0.9129], ["H", "8f", 0.0306, 0.31, 0.5036], ["H", "8f", 0.1048, 0.4563, 0.7954], ["H", "8f", 0.1449, 0.4825, 0.9862], ["H", "8f", 0.1803, 0.0966, 0.2002]], "relaxed_in": "r²SCAN+rVV10", "starting_structure": "a measured one from the Crystallography Open Database"}, "values": {"band_gap_eV": 2.41, "gap_type": "indirect", "valence_top_at": "Γ", "conduction_bottom_at": "zone-boundary point k = (0.5, 0.5, −0.5)", "least_direct_gap_eV": 2.44, "least_direct_gap_at": "Γ", "band_gap_with_spin_orbit_eV": 2.4}, "ground_state": {"method": "r²SCAN+rVV10", "program": "dft", "energy_above_hull_meV_per_atom": 487, "band_gap_eV": 1.36, "magnetic_order": "none"}, "notes_on_the_results": {"notes": ["The gap with spin–orbit coupling is HSE06's, less the 0.01 eV that the coupling takes from the gap in r²SCAN on this structure."]}, "run_times": {"this_property": ["HSE06 single point with band energies (72 atoms, 18 k-points, bands at 6 k-points): 45 s on 32 vCPUs (AMD EPYC).", "r²SCAN single point, 2 runs (72 atoms): 8 s (16 k-points) and 21 s (50 k-points) on 16 vCPUs (AMD EPYC).", "r²SCAN single point with band energies, 3 runs (72 atoms, 16 k-points): from 15 s (bands at 22 k-points) to 27 s (bands at 36 k-points) on 16 vCPUs (AMD EPYC), summing to 58 s.", "r²SCAN+SOC single point with band energies (72 atoms, 16 k-points, with a search for the band edges over many further k-points): 36 s on 16 vCPUs (AMD EPYC).", "Together these used 57 vCPU-minutes.", "Of these, the runs added for a study of the band edges with spin–orbit coupling (methods run: r²SCAN, r²SCAN+SOC) used 33 vCPU-minutes.", "A calculation may also rest on runs that weren't added for it."]}}